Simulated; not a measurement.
{"material": "amorphous Si₀.₈Ga₀.₂O₁.₃₈N₀.₃₅ on Ga₂AsSb", "family": "amorphous insulators on silicon, germanium and other cubic channels", "design": {"channel": "Ga2AsSb", "host": "Si", "guest": "Ga", "share": 0.2, "nitrogen": 0.2}, "what": "one cell of amorphous Si₀.₈Ga₀.₂O₁.₃₈N₀.₃₅", "formula": "Ga9N15O61Si35", "method": "Quenched from the melt with the learned potential PET-MAD, which also gave the vibrations, and relaxed with its cell in r²SCAN (our DFT code). The gap with vibrations is from one snapshot, so its difference from the gap at rest is noisy. A gap is at Γ. It passes over one filled level for every 20 anions, and up to as many empty ones that are spread over fewer than ten atoms. The optical permittivity is from r²SCAN in VASP.", "check_against_measurements": {"summary": "This method failed its check, against internal photoemission from one group on 12 channels and photoemission from seven groups on silicon. Between channels, a change in the insulator's conduction edge over the channel's valence edge was 0.68 eV off (root mean square), where 0.5 was allowed and predicting no change gives 0.70. A change of insulator was 0.69 eV off for electrons, against 0.64, and 0.87 for holes, against 0.92. Without silica, both were about twice as far off as predicting no change. Against internal photoemission, the conduction edges of insulators other than silica lay 0.5 eV too low on silicon, on average, and 0.5 eV too high on germanium. Barriers for holes were 0.7 eV too high on average, and Al₂O₃'s and HfO₂'s on silicon 0.9 to 2.3 eV too high. Nine of the alloy channels weren't compared, SiGe among them. The channel's gap, which the barrier for electrons subtracts, is unchecked, as are the density, the permittivity and the bonds.", "properties": {}}, "caveats": ["By our own rule, a cell is partly crystallised if its cations' strongest Bragg peak is over half a perfect crystal's. Glassy ones have 0.15 to 0.4 of it, and some lie between.", "The hybrid's gaps of these glasses can miss those of real films by about 2 eV either way. Silica's is 9.9 eV against a measured 8.9 (Afanas'ev and Stesmans, 2000)."], "quench_ps": 13.8, "partly_crystallised": false, "density_g_cm3": 2.55, "optical_permittivity_zz": 2.449, "gap_ev": {"r2scan": 3.768, "hse06": 4.785, "dielectric_dependent_pbe0": 7.012, "dielectric_dependent_pbe0_with_vibrations": 6.74}, "cations": {"Ga": {"anions_around": 4.111, "median_bond_angstrom": 1.871}, "Si": {"anions_around": 4.0, "median_bond_angstrom": 1.635}}, "largest_force_left_ev_angstrom": 0.036, "structure_from_learned_potential": {"lattice_angstrom": [[12.256, 0.0, 0.0], [0.0, 12.256, 0.0], [0.0, 0.0, 12.256]], "sites_fractional": [["O", 0.2377, 0.982, 0.3507], ["Si", 0.2628, 0.1906, 0.0749], ["Si", 0.473, 0.6902, 0.0339], ["Ga", 0.9211, 0.2762, 0.172], ["Si", 0.4783, 0.8313, 0.8451], ["O", 0.9821, 0.1571, 0.2441], ["O", 0.6919, 0.2706, 0.5927], ["O", 0.852, 0.063, 0.9572], ["O", 0.3847, 0.4203, 0.44], ["Si", 0.0589, 0.8458, 0.8265], ["N", 0.972, 0.4053, 0.2393], ["Si", 0.2884, 0.0922, 0.2997], ["O", 0.0252, 0.3877, 0.6484], ["N", 0.8409, 0.3593, 0.4826], ["Si", 0.7376, 0.3972, 0.5585], ["Si", 0.6089, 0.6559, 0.7029], ["O", 0.9976, 0.9593, 0.8472], ["Si", 0.27, 0.6174, 0.1813], ["N", 0.0429, 0.2476, 0.4347], ["Si", 0.4185, 0.4936, 0.9246], ["O", 0.8233, 0.9527, 0.2141], ["N", 0.1606, 0.4179, 0.3624], ["O", 0.1602, 0.5679, 0.52], ["O", 0.6563, 0.0707, 0.8843], ["O", 0.7138, 0.8891, 0.9887], ["N", 0.92, 0.5227, 0.8078], ["Si", 0.0496, 0.2692, 0.9588], ["O", 0.4454, 0.624, 0.9217], ["Si", 0.5865, 0.2441, 0.678], ["N", 0.1969, 0.4955, 0.1465], ["O", 0.7311, 0.4376, 0.8888], ["O", 0.6537, 0.6732, 0.5735], ["Si", 0.1782, 0.2939, 0.4227], ["O", 0.1592, 0.8797, 0.7288], ["O", 0.4603, 0.1479, 0.8498], ["O", 0.512, 0.9473, 0.7927], ["O", 0.421, 0.0843, 0.302], ["O", 0.2461, 0.1072, 0.1738], ["Si", 0.0883, 0.7278, 0.033], ["Si", 0.1858, 0.5543, 0.3914], ["O", 0.1426, 0.8462, 0.4972], ["O", 0.2916, 0.4799, 0.6695], ["Si", 0.5397, 0.1409, 0.3113], ["Si", 0.4209, 0.5137, 0.3505], ["Si", 0.9778, 0.1328, 0.3727], ["O", 0.2083, 0.2872, 0.5568], ["Ga", 0.4904, 0.3581, 0.1339], ["Ga", 0.2635, 0.4119, 0.044], ["Si", 0.616, 0.8246, 0.0559], ["O", 0.5147, 0.4304, 0.8626], ["O", 0.6334, 0.2775, 0.7971], ["O", 0.4866, 0.4456, 0.2583], ["O", 0.6867, 0.0795, 0.0938], ["Ga", 0.051, 0.2525, 0.5953], ["O", 0.6299, 0.4544, 0.5009], ["N", 0.0551, 0.8486, 0.2948], ["Si", 0.0089, 0.6308, 0.8286], ["Ga", 0.9515, 0.3736, 0.3864], ["O", 0.554, 0.2189, 0.4127], ["O", 0.522, 0.5624, 0.6553], ["O", 0.2881, 0.1267, 0.9646], ["O", 0.3463, 0.8333, 0.827], ["Ga", 0.4915, 0.3295, 0.4829], ["Ga", 0.3251, 0.3355, 0.6638], ["O", 0.6174, 0.8897, 0.1714], ["Si", 0.3285, 0.1509, 0.841], ["Si", 0.6674, 0.2233, 0.1173], ["N", 0.1818, 0.7162, 0.1403], ["O", 0.4272, 0.4673, 0.0541], ["O", 0.7732, 0.2561, 0.181], ["O", 0.162, 0.2778, 0.039], ["O", 0.6013, 0.6928, 0.0824], ["O", 0.5009, 0.5972, 0.4227], ["Si", 0.7823, 0.5109, 0.7912], ["O", 0.9449, 0.2957, 0.0281], ["Si", 0.7001, 0.9865, 0.2083], ["Si", 0.1206, 0.9242, 0.3866], ["N", 0.4962, 0.823, 0.9821], ["O", 0.9367, 0.1731, 0.6428], ["O", 0.2555, 0.2049, 0.3622], ["O", 0.0609, 0.6226, 0.9515], ["O", 0.2904, 0.0454, 0.7715], ["Si", 0.2046, 0.8174, 0.6068], ["O", 0.0457, 0.0285, 0.4175], ["Si", 0.0711, 0.7254, 0.2309], ["Ga", 0.9603, 0.8971, 0.1733], ["O", 0.7615, 0.4556, 0.6722], ["Si", 0.6226, 0.3613, 0.8994], ["N", 0.4715, 0.3003, 0.6289], ["Si", 0.2012, 0.568, 0.646], ["O", 0.8541, 0.1264, 0.4187], ["O", 0.5435, 0.7506, 0.7639], ["O", 0.0496, 0.1451, 0.9175], ["O", 0.3165, 0.8897, 0.6187], ["Si", 0.7326, 0.0199, 0.9746], ["O", 0.0661, 0.3549, 0.8596], ["O", 0.2296, 0.6976, 0.653], ["Si", 0.5719, 0.575, 0.5301], ["O", 0.7088, 0.622, 0.7831], ["O", 0.6386, 0.0526, 0.3034], ["O", 0.5876, 0.1109, 0.6823], ["N", 0.6069, 0.3075, 0.0274], ["Si", 0.0939, 0.4708, 0.2414], ["O", 0.2816, 0.2564, 0.7829], ["N", 0.3052, 0.5921, 0.3208], ["Ga", 0.8373, 0.2088, 0.5387], ["O", 0.294, 0.4571, 0.9038], ["O", 0.1076, 0.5497, 0.7493], ["Si", 0.9828, 0.036, 0.9534], ["O", 0.1239, 0.8199, 0.941], ["O", 0.5581, 0.2163, 0.1998], ["O", 0.0162, 0.9899, 0.0696], ["Si", 0.2923, 0.9202, 0.7461], ["O", 0.3496, 0.286, 0.1052], ["Si", 0.5546, 0.0689, 0.8025], ["Si", 0.0235, 0.4372, 0.7665], ["N", 0.9898, 0.7473, 0.7702], ["O", 0.3865, 0.6595, 0.1272], ["N", 0.0824, 0.6027, 0.306], ["N", 0.9809, 0.7502, 0.1218]]}, "structure_after_r2scan": {"lattice_angstrom": [[12.103, 0.043, 0.11], [0.043, 12.437, 0.429], [0.11, 0.429, 12.115]], "sites_fractional": [["O", 0.225, 0.9837, 0.3611], ["Si", 0.2624, 0.1887, 0.0747], ["Si", 0.4847, 0.6887, 0.029], ["Ga", 0.9204, 0.2735, 0.1786], ["Si", 0.4846, 0.8362, 0.8316], ["O", 0.9784, 0.1545, 0.2584], ["O", 0.6928, 0.2926, 0.5874], ["O", 0.8486, 0.073, 0.9388], ["O", 0.3717, 0.3991, 0.4357], ["Si", 0.0521, 0.851, 0.824], ["N", 0.9773, 0.3974, 0.2348], ["Si", 0.2823, 0.0904, 0.3062], ["O", 0.0376, 0.3963, 0.6501], ["N", 0.8619, 0.3648, 0.49], ["Si", 0.7551, 0.4142, 0.554], ["Si", 0.6067, 0.6646, 0.6871], ["O", 0.9994, 0.9678, 0.8393], ["Si", 0.2728, 0.6108, 0.1752], ["N", 0.0501, 0.2316, 0.4479], ["Si", 0.4212, 0.4982, 0.9252], ["O", 0.8184, 0.9384, 0.2211], ["N", 0.1473, 0.4135, 0.3751], ["O", 0.1645, 0.5768, 0.5189], ["O", 0.64, 0.072, 0.8966], ["O", 0.7239, 0.8944, 0.9929], ["N", 0.9209, 0.5309, 0.8062], ["Si", 0.0478, 0.2676, 0.9577], ["O", 0.4632, 0.6226, 0.9203], ["Si", 0.5931, 0.2574, 0.6797], ["N", 0.1992, 0.4923, 0.1446], ["O", 0.7248, 0.4495, 0.887], ["O", 0.6362, 0.6947, 0.5531], ["Si", 0.1828, 0.2851, 0.4323], ["O", 0.1572, 0.8786, 0.725], ["O", 0.4523, 0.1378, 0.8326], ["O", 0.53, 0.9482, 0.7734], ["O", 0.4148, 0.0702, 0.3013], ["O", 0.2356, 0.111, 0.1817], ["Si", 0.0854, 0.7266, 0.0314], ["Si", 0.1812, 0.548, 0.3924], ["O", 0.1377, 0.8363, 0.4998], ["O", 0.2971, 0.4841, 0.6672], ["Si", 0.5343, 0.1229, 0.3163], ["Si", 0.4184, 0.4981, 0.35], ["Si", 0.9728, 0.1272, 0.3896], ["O", 0.2135, 0.2824, 0.5666], ["Ga", 0.4912, 0.3519, 0.1361], ["Ga", 0.2616, 0.4097, 0.0424], ["Si", 0.6199, 0.8269, 0.0542], ["O", 0.5094, 0.4277, 0.8617], ["O", 0.6376, 0.2857, 0.7991], ["O", 0.4891, 0.4326, 0.2612], ["O", 0.6934, 0.0791, 0.0984], ["Ga", 0.05, 0.2581, 0.6094], ["O", 0.6684, 0.4902, 0.4861], ["N", 0.0572, 0.8426, 0.2926], ["Si", 0.0075, 0.6363, 0.829], ["Ga", 0.9725, 0.3707, 0.3895], ["O", 0.539, 0.189, 0.4235], ["O", 0.5365, 0.558, 0.6514], ["O", 0.2897, 0.1203, 0.9705], ["O", 0.3503, 0.8475, 0.8234], ["Ga", 0.4678, 0.2959, 0.4815], ["Ga", 0.3241, 0.3409, 0.6692], ["O", 0.6088, 0.8901, 0.1674], ["Si", 0.32, 0.1472, 0.8405], ["Si", 0.6696, 0.2191, 0.1227], ["N", 0.1818, 0.71, 0.1362], ["O", 0.4257, 0.4641, 0.0566], ["O", 0.7711, 0.251, 0.1908], ["O", 0.1616, 0.2759, 0.0354], ["O", 0.609, 0.6957, 0.0871], ["O", 0.4909, 0.5791, 0.4232], ["Si", 0.7828, 0.5204, 0.7848], ["O", 0.9402, 0.2797, 0.0301], ["Si", 0.6954, 0.9766, 0.2114], ["Si", 0.109, 0.917, 0.3886], ["N", 0.5069, 0.8205, 0.9698], ["O", 0.9323, 0.1858, 0.667], ["O", 0.2645, 0.2025, 0.3694], ["O", 0.06, 0.6249, 0.9531], ["O", 0.2723, 0.0505, 0.7702], ["Si", 0.2089, 0.8201, 0.6068], ["O", 0.0247, 0.0095, 0.4252], ["Si", 0.071, 0.7226, 0.2309], ["Ga", 0.9573, 0.8933, 0.1714], ["O", 0.7744, 0.4586, 0.6728], ["Si", 0.6227, 0.3651, 0.8988], ["N", 0.4709, 0.3027, 0.6308], ["Si", 0.2078, 0.5748, 0.6448], ["O", 0.8495, 0.1312, 0.4429], ["O", 0.5344, 0.7515, 0.7482], ["O", 0.053, 0.1507, 0.908], ["O", 0.3138, 0.9028, 0.6125], ["Si", 0.7329, 0.0253, 0.9754], ["O", 0.0646, 0.3647, 0.8643], ["O", 0.2428, 0.7004, 0.6516], ["Si", 0.5789, 0.5804, 0.5202], ["O", 0.7132, 0.6328, 0.7631], ["O", 0.6335, 0.0353, 0.3093], ["O", 0.6074, 0.1264, 0.6828], ["N", 0.6085, 0.3048, 0.0291], ["Si", 0.0924, 0.4703, 0.2379], ["O", 0.2749, 0.2603, 0.792], ["N", 0.303, 0.5777, 0.316], ["Ga", 0.8378, 0.2182, 0.5539], ["O", 0.2937, 0.472, 0.903], ["O", 0.1097, 0.5589, 0.7474], ["Si", 0.9807, 0.0426, 0.9423], ["O", 0.1209, 0.822, 0.9372], ["O", 0.5574, 0.2073, 0.2067], ["O", 0.0066, 0.9928, 0.0632], ["Si", 0.2859, 0.9298, 0.7405], ["O", 0.3502, 0.2809, 0.1017], ["Si", 0.5578, 0.0692, 0.7955], ["Si", 0.025, 0.4471, 0.7649], ["N", 0.9817, 0.7555, 0.7734], ["O", 0.3912, 0.6555, 0.1204], ["N", 0.0778, 0.5956, 0.3047], ["N", 0.9792, 0.7509, 0.1228]]}, "run_times": ["r²SCAN and HSE06 on the channel's crystal in our DFT code (8 atoms): 91 s on 16 vCPUs (AMD EPYC).", "melt, quench and vibrations of the glass with PET-MAD, 6 runs (120 atoms): 1,147 to 1,505 s each on 4 vCPUs (Intel Xeon).", "r²SCAN relaxation of the glass in our DFT code, 6 runs (120 atoms): 167 to 395 s each on 16 vCPUs (AMD EPYC).", "levels of the glass in our DFT code, once with HSE06 and twice with dielectric-dependent PBE0, 6 runs (120 atoms): 233 to 493 s each on 16 vCPUs (AMD EPYC, Intel Xeon).", "melt and quench of the insulator on the channel with PET-MAD, 10 runs (263 atoms): 577 to 1,723 s each on 16 vCPUs (AMD EPYC, Intel Xeon).", "r²SCAN relaxation of the stack in our DFT code, 10 runs (263 atoms): 332 to 849 s each on 16 vCPUs (Intel Xeon)."]}